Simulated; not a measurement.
{"formula": "C8H16N4S2", "space_group": "C2/c", "property": "band gap", "method": {"name": "HSE06, without phonons or spin–orbit coupling, but for the values that name the coupling", "program": "dft", "known_error": ""}, "notes": ["HSE06's band edges were sought on its k-mesh, at points where the ground state's bands lie at or near their edges, and where its own levels pointed to a narrower gap. So a place that symmetry doesn't fix is usually taken from those bands, and is only rough.", "Coordinates of k are in the reciprocal axes of the conventional cell."], "structure": {"cell": {"a": 15.602, "b": 5.985, "c": 11.95, "beta": 103.72}, "sites": [["C", "8f", 0.023, 0.1346, 0.3748], ["C", "8f", 0.0384, 0.2021, 0.7192], ["C", "8f", 0.0903, 0.1551, 0.2987], ["C", "8f", 0.2144, 0.2529, 0.0343], ["H", "8f", 0.0059, 0.2974, 0.4045], ["H", "8f", 0.0216, 0.2987, 0.6393], ["H", "8f", 0.0494, 0.0311, 0.4503], ["H", "8f", 0.0984, 0.2741, 0.7738], ["H", "8f", 0.0992, 0.3284, 0.2751], ["H", "8f", 0.155, 0.0902, 0.3428], ["H", "8f", 0.1493, 0.0468, 0.125], ["H", "8f", 0.2373, 0.0711, 0.5689], ["N", "8f", 0.0587, 0.0285, 0.191], ["N", "8f", 0.2013, 0.0635, 0.0833], ["S", "8f", 0.1583, 0.4878, 0.0437]], "relaxed_in": "r²SCAN+rVV10", "starting_structure": "a measured one from the Crystallography Open Database"}, "values": {"band_gap_eV": 2.65, "gap_type": "indirect, but nearly direct", "valence_top_at": "near k = (0.63, 0, −0.39)", "conduction_bottom_at": "near k = (1, 0.21, 0)", "least_direct_gap_eV": 2.67, "least_direct_gap_at": "zone-boundary point k = (1, 0, 0)", "band_gap_with_spin_orbit_eV": 2.65}, "ground_state": {"method": "r²SCAN+rVV10", "program": "dft", "energy_above_hull_meV_per_atom": 175, "band_gap_eV": 1.68, "magnetic_order": "none"}, "notes_on_the_results": {"notes": ["Spin–orbit coupling doesn't change the gap in r²SCAN on this structure, and so is taken not to change HSE06's.", "The remaining notes are on the crystal's structure and ground state.", "Its volume ends 8% smaller than in the measured structure from which it began. The calculation leaves out thermal and zero-point expansion."]}, "run_times": {"this_property": ["HSE06 single point with band energies (60 atoms, 24 k-points, bands at 5 k-points): 34 s on 32 vCPUs (AMD EPYC).", "r²SCAN single point, 2 runs (60 atoms): 9 s (24 k-points) and 12 s (100 k-points) on 16 vCPUs (AMD EPYC).", "r²SCAN single point with band energies, 3 runs (60 atoms, 24 k-points): from 12 s (bands at 32 k-points) to 18 s (bands at 62 k-points) on 16 vCPUs (AMD EPYC), summing to 42 s.", "r²SCAN+SOC single point with band energies (60 atoms, 24 k-points, with a search for the band edges over many further k-points): 26 s on 16 vCPUs (AMD EPYC).", "Together these used 42 vCPU-minutes.", "Of these, the runs added for a study of the band edges with spin–orbit coupling (methods run: r²SCAN, r²SCAN+SOC) used 24 vCPU-minutes.", "A calculation may also rest on runs that weren't added for it."]}}